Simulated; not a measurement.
{"formula": "Sr2Sb3", "space_group": "P2_1/c", "property": "effective masses", "method": {"name": "r²SCAN+rVV10 without spin–orbit coupling or phonons, as the bare bands' conductivity masses, averaged over each edge's carriers at 300 K", "program": "The DFT code and BoltzTraP2 26.3.1", "known_error": "In our tests against HSE06 with spin–orbit coupling, r²SCAN's mean masses were 8% off for the electrons of 12 semiconductors and 13% off for the holes of nine, which were mostly too light."}, "notes": ["A carrier's mass is the harmonic mean over directions.", "The distance to the next band is the least at one k-point, among the states within 0.1 eV of the edge.", "Spin–orbit coupling on its heavy atoms can change the masses markedly.", "Coordinates of k are in the reciprocal axes of the conventional cell."], "caution": "The crystal's structure or ground state is in some doubt; see the notes after the results.", "structure": {"cell": {"a": 6.687, "b": 12.99, "c": 15.247, "beta": 90.2}, "sites": [["Sr", "4e", 0.0084, 0.2223, 0.2434], ["Sr", "4e", 0.2466, 0.1266, 0.9949], ["Sr", "4e", 0.2535, 0.6239, 0.0047], ["Sr", "4e", 0.4894, 0.529, 0.2465], ["Sb", "4e", 0.0289, 0.0296, 0.6635], ["Sb", "4e", 0.0902, 0.546, 0.6548], ["Sb", "4e", 0.2346, 0.116, 0.423], ["Sb", "4e", 0.2642, 0.6326, 0.4274], ["Sb", "4e", 0.4194, 0.7041, 0.659], ["Sb", "4e", 0.4671, 0.2219, 0.6586]], "relaxed_in": "r²SCAN+rVV10", "starting_structure": "a calculated one from the Materials Project"}, "values": {"electron_mass_mₑ": 0.34, "electron_masses_by_direction_mₑ": {"at 19° from c": 0.24, "at 19° from the normal to the bc plane": 0.38, "along b": 0.53}, "electron_density_of_states_mass_mₑ": 1.1, "effective_density_of_conduction_states_at_300_K_per_cm3": 2.8e+19, "conduction_bottom_at": "near k = (0.23, 0.08, −0.47)", "distance_to_the_next_conduction_band_eV": 0.0, "hole_mass_mₑ": 0.4, "hole_masses_by_direction_mₑ": {"at 18° from the normal to the ab plane": 0.32, "at 18° from a": 0.44, "along b": 0.47}, "hole_density_of_states_mass_mₑ": 0.66, "effective_density_of_valence_states_at_300_K_per_cm3": 1.3e+19, "valence_top_at": "near k = (0.31, 0, −0.01)", "distance_to_the_next_valence_band_eV": 0.0}, "ground_state": {"method": "r²SCAN+rVV10", "program": "dft", "energy_above_hull_meV_per_atom": 0, "magnetic_order": "none"}, "notes_on_the_results": {"notes": ["The remaining notes are on the crystal's structure and ground state.", "An estimate puts this formula's other structure higher. It rests on a stored DFT result in the DFT code's r²SCAN, shifted by a fit to the scale of the DFT code's r²SCAN+rVV10. Only the shift depends on a structure that a learned potential relaxed.", "In r²SCAN+rVV10, a gap as narrow as this crystal's is often half the real one, or less."]}, "run_times": {"this_property": ["r²SCAN+rVV10 single point with band energies, 7 runs (40 atoms, 16 k-points): from 23 s (bands at 2 k-points) to 5.4 min (bands at 320 k-points) on 16 vCPUs (AMD EPYC), summing to 22 min.", "BoltzTraP2, band interpolation and Boltzmann transport (40 atoms, 9 bands, 616 irreducible k-points): 8 s on 4 vCPUs (AMD EPYC).", "Together these used 5.9 vCPU-hours."]}}